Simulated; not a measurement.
{"title": "Later ligand exchange, on hydroxylated monoclinic HfO₂(001), with 7.6 bridging OH per nm²: first HfCp(NMe₂)₃ binds at O–H and loses NMe₂ as HNMe₂; and in this step the grafted group loses NMe₂ as HNMe₂ to another O–H", "sort": "later ligand exchange", "process": "Steps of this sort occur in a precursor's half-cycle of atomic layer deposition. These molecules and this surface are one of many combinations that were calculated for comparison, and need not be a working process.", "equation": "O–H* + O–Hf(C₅H₅)(NMe₂)₂* → (O)₂Hf(C₅H₅)(NMe₂)* + HNMe₂", "notation": "A star marks what is bound to the surface. The atoms before a grafted atom count the surface's hydrogens that its ligands have taken, and it may be bonded to more. Cp is cyclopentadienyl and NMe₂ is dimethylamido.", "surface": "hydroxylated monoclinic HfO₂(001), with 7.6 bridging OH per nm², carrying the product of O–H* + HfCp(NMe₂)₃ → O–Hf(C₅H₅)(NMe₂)₂* + HNMe₂. Its Hf atom is bonded to two O and one OH of the face's own", "molecules": ["HfCp(NMe₂)₃, (cyclopentadienyl)tris(dimethylamido)hafnium", "HNMe₂, dimethylamine"], "series": [{"series": "on several surfaces: first HfCp(NMe₂)₃ binds at X–H and loses NMe₂ as HNMe₂; and in this step the grafted group loses NMe₂ as HNMe₂ to another X–H", "what_changes": "the surface", "here": "hydroxylated monoclinic HfO₂(001), with 7.6 bridging OH per nm²"}, {"series": "on hydroxylated monoclinic HfO₂(001), with 7.6 bridging OH per nm²: first M(C₅H₅)(NMe₂)₃ binds at O–H and loses NMe₂ as HNMe₂; and in this step the grafted group loses NMe₂ as HNMe₂ to another O–H", "what_changes": "the central atom M", "here": "Hf"}, {"series": "on hydroxylated monoclinic HfO₂(001), with 7.6 bridging OH per nm²: first a precursor of Hf binds at O–H and loses NMe₂ as HNMe₂; and in this step the grafted group loses NMe₂ as HNMe₂ to another O–H", "what_changes": "the rest of the precursor", "here": "HfCp(NMe₂)₃"}, {"series": "on hydroxylated monoclinic HfO₂(001), with 7.6 bridging OH per nm²: HfCp(NMe₂)₃ loses one NMe₂ after another, the first as it arrives from the gas", "what_changes": "the number of ligands already lost", "here": 1}], "method": {"slab": "The slab was cut from the bulk crystal, with 4 trilayers, of which the lowest is held. Water was split on it, at places that were sought with the learned potential PET-MAD and ranked in r²SCAN+rVV10. Its back has the same ending, which is held too. The cell has r²SCAN+rVV10's own lattice constants. For this record DFT relaxed all but the 36 held atoms of the slab's 148 (Hf₃₃C₉H₃₂N₂O₇₂), in a periodic cell of 10.18 by 10.37 Å at 90° (1.06 nm²) that is 27.5 Å high.", "dft": "Plane-wave PAW DFT in our DFT code, with a cutoff of 540 eV (around which the plane waves fade out), the Γ point alone, Gaussian smearing of 0.01 eV and a dipole correction. Each gas is one molecule in a box, at the same cutoff. Structures were converged on r²SCAN+rVV10's own forces, to 0.03 eV/Å unless a doubt says otherwise, by our optimiser, in which a learned potential only chooses the next point. Each energy is then a single point with a search for lower electronic states, magnetic ones included. The values in HSE06-D3(BJ), rev-vdW-DF2, RPBE and ωB97M-V are such single points on r²SCAN+rVV10's structures, and not those methods' own minima or saddles. RPBE has no dispersion term, so can put a state that dispersion binds, as it does a large adsorbed molecule, far too high.", "search": "Paths were searched with the potential PET-MAD (PET-MAD-S 1.6, learned from r²SCAN without spin), with D3(BJ) added. From 24 choices of reacting atoms it relaxed 260 poses with the bonds half made, tried to climb from 33 of them to saddles, and drove the bonds from 20 other starts, and found 19 paths, repeats included. The choices were of these sorts: at an OH bonded to three Hf, with that group's own hydrogen; at an OH bonded to two Hf, with that group's own hydrogen; at an OH bonded to two Hf, with the proton of a neighbour, an OH bonded to two Hf; at an OH bonded to three Hf, with the proton of a neighbour, an OH bonded to two Hf; at an O atom bonded to three Hf, with the proton of a neighbour, an OH bonded to two Hf; at an O atom bonded to two Hf, with the proton of a neighbour, an OH bonded to two Hf; with the proton of an OH bonded to two Hf, the Hf keeping the bonds that it has. A second learned potential made 185 further searches for saddles. 5 of the lowest paths were then tried in DFT. The record gives one that runs downhill from the gas if there is one, and otherwise the lowest, preferring those without side reactions. A lower path, or another reaction altogether, may exist.", "zero_point_terms": "They are harmonic, from the vibrations of 15 atoms at and around the reacting bonds, with all the others held. Each is for r²SCAN+rVV10's own states, and needn't suit a method whose value is between others.", "warnings": "The optimiser's points go through the program's interface for dynamics, which can warn of a trajectory's energy whenever the search jumps to an unrelated structure. A real change of electronic state at a given structure shows against its single point, and is then listed as a doubt."}, "known_errors": ["This sort of step missed our check against measurements. Against 4 measured apparent activation energies, of silanes with silica's OH and of water with Al–CH₃, with zero-point terms added, r²SCAN+rVV10 was off by 0.27 eV on average (31% of their mean size), and too low in 2. On the same structures the error was 0.26 eV (30%) in HSE06-D3(BJ), 0.28 eV (33%) in rev-vdW-DF2, 0.48 eV (56%) in RPBE. Of 5 differences over 0.3 eV between those cases, r²SCAN+rVV10 had the right sign in 3, and was off by 0.45 eV (55%) on average. One reference was measured in supercritical CO₂, and one is our slope through two measured rates. No barrier of a metal precursor, or on a nitride, was checked. As a rough test of energies, one molecule's ligand exchanges in r²SCAN+rVV10 released this share of a whole cycle's measured heat, which includes the film's condensation: 72% for Al₂O₃.", "In 97 random steps of this kind, searched with one potential, a second search with twice the tries found a path more than 0.1 eV lower, or one with no barrier, in 16, where barriers averaged 0.9 eV. Three slower ones hadn't ended, and neither search can find a mechanism that wasn't among its routes.", "On our structures, mostly of non-metals, VASP's single points repeated 133 of r²SCAN+rVV10's barriers to 0.008 eV on average (1% of their mean size), and 159 reaction energies to 0.012 eV (1%). A finer k-mesh moved such values by under 0.01 eV on average (under 1%), and by 0.17 eV at most.", "Energies are electronic ones, extrapolated to no smearing, with no zero-point, thermal or entropy terms and no spin–orbit coupling. They hold for this slab and coverage, and the slab's size wasn't varied for this case."], "reacting_bonds": {"site_and_mechanism": "at an OH bonded to three Hf, with that group's own hydrogen", "bonds_to_form": ["H118–N132"], "bonds_to_break": ["O115–H118"], "bonds_free_to_break_or_stay": ["Hf99–N132", "Hf120–N132"]}, "outcome": "No saddle was found, and the barrier is unknown. The path that ran downhill began 0.38 eV above the surface before the step, and the way there wasn't calculated.", "values": [{"quantity": "barrier", "definition": "No saddle was found, in r²SCAN+rVV10. The other methods didn't test that.", "eV": null}, {"quantity": "reaction energy", "definition": "The energy of the products apart less that of the surface before the step. It's negative where the step releases energy. The surface after was relaxed from this path's end, and may not be in its lowest form.", "eV": {"r²SCAN+rVV10": 0.2, "HSE06-D3(BJ)": 0.1, "rev-vdW-DF2": 0.0, "RPBE": -1.36, "ωB97M-V": 0.4}, "agreement": "The slab's 4 methods with dispersion span 0.40 eV, or 200% of r²SCAN+rVV10's value. RPBE, without dispersion, has the opposite sign to r²SCAN+rVV10.", "zero_point_term_to_add_eV": {"r²SCAN+rVV10": -0.05}}, {"quantity": "reaction energy to the lowest product found", "definition": "The same equation's energy, to the lowest product of a separate search over sites and conformers, which a learned potential proposed and DFT relaxed. No path to that product was calculated. This case's series take this value. Its route or site, before it relaxed: at an OH bonded to three Hf, with that group's own hydrogen. In it Hf100 is bonded to O87, O115, O104, O89, O105 and O82; O115 is bonded to Hf100, Hf120 and Hf95.", "eV": {"r²SCAN+rVV10": 0.06, "HSE06-D3(BJ)": -0.03, "rev-vdW-DF2": -0.11, "RPBE": -1.56, "ωB97M-V": 0.23}, "agreement": "The slab's 4 methods with dispersion disagree on the sign, and span 0.34 eV. RPBE, without dispersion, has the opposite sign to r²SCAN+rVV10."}, {"quantity": "reaction energy before anything leaves", "definition": "The energy of the path's end less that of the surface before the step.", "eV": {"r²SCAN+rVV10": -1.15, "HSE06-D3(BJ)": -1.22, "rev-vdW-DF2": -1.19, "RPBE": -1.44, "ωB97M-V": -1.08}, "agreement": "The slab's 4 methods with dispersion agree on the sign, and span 0.14 eV, or 12% of r²SCAN+rVV10's value. RPBE, without dispersion, has the same sign as r²SCAN+rVV10.", "zero_point_term_to_add_eV": {"r²SCAN+rVV10": 0.05}}, {"quantity": "desorption energy of what leaves", "definition": "The energy of the products apart less that of the path's end. It includes the surface's relaxation afterwards, and no barrier to it was searched for.", "eV": {"r²SCAN+rVV10": 1.35, "HSE06-D3(BJ)": 1.32, "rev-vdW-DF2": 1.19, "RPBE": 0.08, "ωB97M-V": 1.47}, "agreement": "The slab's 4 methods with dispersion agree on the sign, and span 0.28 eV, or 21% of r²SCAN+rVV10's value. RPBE, without dispersion, has the same sign as r²SCAN+rVV10.", "zero_point_term_to_add_eV": {"r²SCAN+rVV10": -0.1}}], "states": {"about": "All of these are r²SCAN+rVV10's, unless a key names another method. An atom's number is its place in the cell, and a bonded neighbour is any atom within about 1.3 times the sum of the covalent radii, which at a saddle can be a mere contact. Energies count from the surface before the step, with any arriving gas far away. A slab's gap and edges are those of the whole thin slab at its k-points, surface states and underside included, so they aren't the material's own. Where a molecule has no bound empty level, its LUMO is a state of its box. The dipole is the whole cell's, and is positive where its positive end is on top.", "in_order": [{"state": "the surface before the step", "is": "a minimum", "energy_eV": 0.0, "lengths_Å": {"H118–N132": 5.01, "O115–H118": 0.96, "Hf99–N132": 2.52, "Hf120–N132": 2.28}, "bonded_neighbours_Å": {"Hf99": "O106 1.99, O90 2.05, O101 2.16, O88 2.17, O114 2.18, O81 2.52, N132 2.52", "O115": "H118 0.96, Hf95 2.18, Hf120 2.19, Hf100 2.23", "H118": "O115 0.96", "Hf120": "O105 2.10, O101 2.10, O115 2.19, N132 2.28, N141 2.40, C122 2.53, C121 2.55, C123 2.57, C125 2.58, C124 2.59", "N132": "C131 1.48, C133 1.48, Hf120 2.28, Hf99 2.52"}, "bader_charges_e": {"Hf99": 2.71, "O115": -1.31, "H118": 0.61, "Hf120": 2.51, "N132": -1.25}, "gap_eV": {"r²SCAN+rVV10": 3.63, "HSE06-D3(BJ)": 4.63}, "band_edges_from_the_vacuum_eV": {"r²SCAN+rVV10": {"highest_filled": -5.34, "lowest_empty": -1.71}, "HSE06-D3(BJ)": {"highest_filled": -5.9, "lowest_empty": -1.27}}, "dipole_e_Å": 0.34}, {"state": "the path's start", "is": "no minimum, but the point from which DFT's free relaxation began, as the potential's search placed it", "energy_eV": 0.38, "lengths_Å": {"H118–N132": 2.47, "O115–H118": 0.96, "Hf99–N132": 5.05, "Hf120–N132": 2.15}}, {"state": "the path's end", "is": "a minimum", "energy_eV": -1.15, "lengths_Å": {"H118–N132": 1.03, "O115–H118": 2.23, "Hf99–N132": 5.05, "Hf120–N132": 2.48}, "bonded_neighbours_Å": {"Hf99": "O106 1.98, O88 2.06, O90 2.08, O101 2.09, O114 2.17, O81 2.29", "O115": "Hf120 2.04, Hf95 2.04, Hf100 2.08", "H118": "N132 1.03", "Hf120": "O115 2.04, O105 2.04, O101 2.10, N141 2.35, N132 2.48, C121 2.53, C125 2.56, C122 2.57, C124 2.61, C123 2.61", "N132": "H118 1.03, C131 1.47, C133 1.47, Hf120 2.48"}, "bader_charges_e": {"Hf99": 2.69, "O115": -1.3, "H118": 0.45, "Hf120": 2.52, "N132": -1.13}, "gap_eV": {"r²SCAN+rVV10": 3.66, "HSE06-D3(BJ)": 4.68}, "dipole_e_Å": 0.54}, {"state": "the surface after the step", "is": "a minimum", "bonded_neighbours_Å": {"Hf99": "O106 1.98, O88 2.06, O90 2.08, O101 2.09, O114 2.17, O81 2.27", "O115": "Hf120 1.99, Hf95 2.06, Hf100 2.15", "Hf120": "O105 1.95, O115 1.99, O101 2.10, N141 2.31, C125 2.50, C121 2.50, C122 2.56, C124 2.56, C123 2.59"}, "bader_charges_e": {"Hf99": 2.68, "O115": -1.29, "Hf120": 2.49}, "gap_eV": {"r²SCAN+rVV10": 3.69, "HSE06-D3(BJ)": 4.71}, "band_edges_from_the_vacuum_eV": {"r²SCAN+rVV10": {"highest_filled": -5.44, "lowest_empty": -1.75}, "HSE06-D3(BJ)": {"highest_filled": -6.03, "lowest_empty": -1.32}}, "dipole_e_Å": 0.31}, {"state": "the leaving gas", "is": "a molecule of C₂H₇N", "lengths_Å": {"H118–N132": 1.01}, "bonded_neighbours_Å": {"H118": "N132 1.01", "N132": "H118 1.01, C131 1.45, C133 1.45"}, "bader_charges_e": {"H118": 0.34, "N132": -1.03}, "homo_lumo_gap_eV": {"r²SCAN+rVV10": 5.15, "HSE06-D3(BJ)": 5.6}}]}, "structures": {"about": "Positions in Å of the reacting groups and the atoms that hold them, with the vacuum along +z. The slab is periodic in its plane, so two bonded atoms may be printed a cell apart. The minima and saddles are r²SCAN+rVV10's.", "the path's start": "O81 2.71 6.46 14.17; O88 3.20 3.93 14.48; O90 5.01 6.89 15.23; Hf95 6.70 2.79 15.53; Hf99 3.82 5.32 15.85; Hf100 -1.27 5.41 15.90; O101 5.55 4.31 16.61; O106 2.35 6.35 16.69; O114 2.90 3.77 17.04; O115 7.94 3.76 16.99; H118 8.34 3.10 17.57; Hf120 6.70 5.10 18.24; C131 7.35 3.19 20.74; N132 6.75 3.31 19.45; C133 5.85 2.21 19.23; H134 6.60 3.06 21.54; H135 8.02 2.32 20.81; H136 7.94 4.08 20.99; H137 6.35 1.24 19.31; H138 5.03 2.21 19.97; H139 5.40 2.26 18.23", "the path's end": "O81 2.69 6.46 14.17; O88 3.19 3.94 14.46; O90 4.98 6.92 15.23; Hf95 6.74 2.81 15.51; Hf99 3.78 5.34 15.85; Hf100 -1.30 5.36 15.89; O101 5.45 4.31 16.56; O106 2.32 6.38 16.70; O114 2.82 3.78 17.03; O115 7.88 3.83 16.86; H118 7.25 2.30 18.35; Hf120 6.74 5.03 18.06; C131 7.33 2.49 20.37; N132 6.68 2.76 19.07; C133 5.38 2.09 19.01; H134 6.70 2.85 21.18; H135 7.48 1.41 20.51; H136 8.29 2.99 20.42; H137 5.46 1.03 19.30; H138 4.66 2.57 19.68; H139 5.00 2.14 17.99"}, "run_times": ["search for the lowest product with the learned potential PET-MAD and D3(BJ), 2 runs (148 to 158 atoms): 810 to 958 s each on 16 vCPUs (AMD EPYC).", "first guesses at the step's saddles with the learned potential PET-MAD and D3(BJ), 2 runs (148 to 158 atoms): 594 to 1,131 s each on 16 vCPUs (AMD EPYC, Intel Xeon).", "relaxations with a learned potential, and not DFT, 2 runs (138 to 148 atoms): 24 to 81 s each on one shared H100.", "checks of the proposed structures with the learned potential PET-MAD and D3(BJ), 3 runs (148 to 158 atoms): 89 to 375 s each on 8 vCPUs (AMD EPYC).", "r²SCAN+rVV10 relaxation in our DFT code, with the learned potential PET-MAD choosing the steps, 10 runs (120 to 148 atoms): 39 to 192 s each on 16 vCPUs (AMD EPYC, Intel Xeon).", "r²SCAN+rVV10 single point in our DFT code, with a search for lower electronic states, 14 runs (120 to 148 atoms): 98 to 281 s each on 16 vCPUs (AMD EPYC, AMD EPYC 9R45, Intel Xeon).", "r²SCAN+rVV10 relaxation of a molecule in our DFT code, with the learned potential PET-MAD choosing the steps (38 atoms): 103 s on 16 vCPUs (AMD EPYC).", "r²SCAN+rVV10 single point of a molecule in our DFT code, with a search for lower electronic states (38 atoms): 48 s on 16 vCPUs (AMD EPYC).", "search for the step's paths with the learned potential PET-MAD and D3(BJ) (148 atoms): 5,515 s on 16 vCPUs (Intel Xeon).", "searches for saddles and their ends with a learned potential, and not DFT, 3 runs (148 atoms): 16 to 257 s each on one shared H100.", "turning groups about their bonds, with no energies: 5 s on 4 vCPUs (Intel Xeon).", "r²SCAN+rVV10 search for saddles and their ends in our DFT code, with the learned potential PET-MAD choosing the steps (148 atoms): 954 s on 16 vCPUs (AMD EPYC).", "r²SCAN+rVV10 relaxation of a molecule in our DFT code, with the learned potential PET-MAD choosing the steps, 2 runs (10 atoms): 21 to 71 s each on 8 vCPUs (AMD EPYC, Intel Xeon).", "r²SCAN+rVV10 single point of a molecule in our DFT code, with a search for lower electronic states, 2 runs (10 atoms): 19 to 50 s each on 8 vCPUs (AMD EPYC, Intel Xeon).", "rev-vdW-DF2 single point in our DFT code, with a search for lower electronic states, 2 runs (138 to 148 atoms): 64 to 73 s each on 16 vCPUs (AMD EPYC).", "RPBE single point in our DFT code, with a search for lower electronic states, 2 runs (138 to 148 atoms): 43 to 99 s each on 16 vCPUs (AMD EPYC, Intel Xeon).", "HSE06-D3(BJ) single point in our DFT code, with a search for lower electronic states (138 atoms): 1,143 s on 16 vCPUs (Intel Xeon).", "ωB97M-V single point in our DFT code, with a search for lower electronic states (138 atoms): 53 s on one H100.", "rev-vdW-DF2 single point of a molecule in our DFT code, with a search for lower electronic states (10 atoms): 34 s on 8 vCPUs (Intel Xeon).", "RPBE single point of a molecule in our DFT code, with a search for lower electronic states (10 atoms): 20 s on 8 vCPUs (Intel Xeon).", "HSE06-D3(BJ) single point of a molecule in our DFT code, with a search for lower electronic states (10 atoms): 75 s on 8 vCPUs (Intel Xeon).", "ωB97M-V single point of a molecule in our DFT code, with a search for lower electronic states (10 atoms): 156 s on 8 vCPUs (Intel Xeon).", "HSE06-D3(BJ) single point in our DFT code, with a search for lower electronic states (148 atoms): 35 s on one H100.", "ωB97M-V single point in our DFT code, with a search for lower electronic states (148 atoms): 2,331 s on 16 vCPUs (Intel Xeon).", "rev-vdW-DF2 single points on 2 structures in our DFT code, with a search for lower electronic states (148 atoms): 148 s on 16 vCPUs (AMD EPYC).", "RPBE single points on 2 structures in our DFT code, with a search for lower electronic states (148 atoms): 167 s on 16 vCPUs (AMD EPYC).", "HSE06-D3(BJ) single points on 2 structures in our DFT code, with a search for lower electronic states (148 atoms): 1,259 s on 16 vCPUs (AMD EPYC).", "ωB97M-V single points on 2 structures in our DFT code, with a search for lower electronic states (148 atoms): 92 s on one H100.", "r²SCAN+rVV10 force constants by finite differences in our DFT code, 3 runs (138 to 148 atoms): 264 to 1,796 s each on 16 vCPUs (AMD EPYC).", "r²SCAN+rVV10 force constants by finite differences in our DFT code (10 atoms): 451 s on 8 vCPUs (Intel Xeon)."]}